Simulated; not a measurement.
{"formula": "Zr2Ti4Zn3N3", "space_group": "C2/c", "property": "Bader charges", "method": {"name": "r²SCAN, with Bader's analysis of the density", "program": "our DFT code", "known_error": "In our tests on over 100 crystals, our DFT code's and VASP's mean charges of an element differed by 0.01 e in the median, and by about 0.3 e at most, in perchlorates, where our DFT code's match a calculation with all the electrons."}, "notes": ["A Bader charge is not an oxidation state: in a salt it's usually smaller, and in an alloy it also counts how the atoms share the space.", "Our own script averages the atoms' charges, and gives any maximum of the density on a bond between two like atoms of a non-metal or metalloid to those atoms.", "Electrons between the atoms, as in an electride, count as an atom's unless the density has a maximum there."], "caution": "The crystal's structure or ground state is in some doubt; see the notes after the results.", "values": {"mean_charges_e": {"Zr": 1.5, "Ti": 1.42, "Zn": -1.0, "N": -1.9}, "mean_basin_volumes_Å3": {"Zr": 15.3, "Ti": 9.8, "Zn": 19.3, "N": 11.5}}, "structure": {"cell": {"a": 9.171, "b": 5.29, "c": 13.723, "beta": 102.97}, "sites": [["Zr", "8f", 0.044, 0.0817, 0.8876], ["Ti", "8f", 0.1094, 0.4097, 0.0792], ["Ti", "8f", 0.2269, 0.4196, 0.4209], ["Zn", "4e", 0, 0.4357, 0.25], ["Zn", "8f", 0.2402, 0.1559, 0.2507], ["N", "4c", 0.25, 0.25, 0], ["N", "8f", 0.0835, 0.2506, 0.5001]], "relaxed_in": "r²SCAN", "starting_structure": "a calculated one from the Open Quantum Materials Database"}, "ground_state": {"method": "r²SCAN", "program": "our DFT code", "energy_above_hull_meV_per_atom": 0, "magnetic_order": "ferromagnetic", "kind_of_order_is_decided_in_this_method": false}, "notes_on_the_results": {"notes": ["The remaining notes are on the crystal's structure and ground state.", "The magnetic order is undecided, since a rougher run with opposed spins, which are slight within the atomic spheres, ended near or below parallel spins and wasn't followed up. DFT often gives a metal weak moments that the real one lacks, so this one's may not be real."]}, "run_times": {"this_property": ["Our DFT code, r²SCAN single point with Bader charges (24 atoms, 288 k-points, spin-polarised): 1.8 min on 16 vCPUs (AMD EPYC)."]}}